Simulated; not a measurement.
{"formula": "ZrSiO4", "space_group": "I4_1/a", "property": "point defect", "of": {"defect": "interstitial Si"}, "method": {"name": "HSE06 supercell at one k-point, with the atoms held where r²SCAN left them after a search in PBEsol, and corrected for its size", "program": "VASP 6.6.1, with our DFT code for the band gap and the permittivities, and pydefect 0.10.1 for the correction", "known_error": "This sort of defect wasn't checked systematically, but donors' levels deeper than 0.1 eV were 0.3 eV from measured ones on average, and anion vacancies' 0.5 eV."}, "notes": ["Charges from +4 to 0 were calculated, in a supercell of 96 atoms whose images lie 9.5 Å apart. There, at one mean-value k-point, away from Γ, VASP relaxed 19 defect structures with PBEsol, and then, with r²SCAN, the best at each charge that the defect held. A relaxation stops, often at its first step in the second functional, once it is predicted to gain under 4 meV more in the first or 8 meV in the second, and that gain is counted. One that runs out of steps may have up to 50 meV left. The size correction (after Kumagai and Oba) uses a static permittivity of 13.6 to 15.6 by axis.", "Only its likeliest places were calculated, so a lower one may have been missed. Only the nearest neighbours are listed, so longer bonds may be left out.", "The remaining notes are on the crystal's structure and ground state.", "The measured crystal that matches it was made under high pressure, and may be only metastable at normal pressure.", "A real form can lie above another if it is made at high pressure or temperature. DFT can also misrank two forms, as r²SCAN puts rutile above anatase, and hcp Co above bcc.", "The gap in r²SCAN is typically 20 to 30% too narrow, by our tests."], "caution": "Some of these results are doubtful; see the notes after them.", "values": {"host_band_gap_eV": 5.98, "stable_charges": [4, 2, 0], "further_charges_may_be_stable": true, "transition_levels": [{"charges": "+4/+2", "above_valence_band_eV": 4.14, "below_conduction_band_eV": 1.83}, {"charges": "+2/0", "above_valence_band_eV": 4.77, "below_conduction_band_eV": 1.21}]}, "structure": {"origin_choice": 2, "cell": {"a": 4.739, "c": 10.534}, "sites": [["Zr", "4a", 0, 0.25, 0.125], ["Si", "4b", 0, 0.25, 0.625], ["O", "16f", 0.1569, 0.0087, 0.2977]], "relaxed_in": "r²SCAN", "starting_structure": "a measured one from the Crystallography Open Database"}, "ground_state": {"method": "r²SCAN", "program": "our DFT code", "energy_above_hull_meV_per_atom": 69, "magnetic_order": "none"}, "notes_on_the_results": {"notes": ["VASP then ran HSE06 on five of the defect's structures and on the perfect cell, with the atoms held. Those are the states that were stable in r²SCAN or might become so, and the hybrid hasn't tested any other charge. The valence-band top is the perfect cell's highest level, moved by r²SCAN's step from its k-point to the true top, and the gap of 6.0 eV is HSE06's by our DFT code.", "As the Fermi level rises through the gap, the defect's charge goes from +4 to +2, then 0. (+4/+2) lies 4.14 eV above the valence-band top and 1.83 eV below the conduction-band bottom. It takes more than one electron at once (negative U), and there the charge +3 lies 0.29 eV higher. (+2/0) lies 4.77 eV above the valence-band top and 1.21 eV below the conduction-band bottom. It takes more than one electron at once (negative U), and there the charge +1 lies 0.20 eV higher. No negative state was found to be stable in the gap.", "Counting from the valence-band top, the study from r²SCAN's energies, in the same gap, has (+4/+2) at 4.17 eV; (+2/0) at 4.74 eV.", "At a charge of +2, it has 5 O at 1.72 to 1.92 Å. At a charge of 0, it has 2 O at 1.65 to 1.83 Å, and one Si atom has moved 0.8 Å away from it. At a charge of +4, it has 6 O at 1.70 to 1.81 Å.", "No run was made at a negative charge, since the search stops where PBEsol shows no level of the defect's own for more electrons, so such a state isn't ruled out.", "HSE06 often makes so wide a gap too narrow, by a few tenths of an eV or, in the widest, by over 2 eV, so levels may lie further from one edge or both than is given, and one just inside the true gap may be missed.", "The remaining notes are on the crystal's structure and ground state.", "The crystal lies 69 meV per atom above another structure of this formula, a measured one (COD 9005518) in space group I4_1/amd."]}, "run_times": {"this_property": ["Our DFT code, r²SCAN single point (12 atoms, 75 k-points): 5 s on 4 vCPUs (AMD EPYC).", "Our DFT code, HSE06 single point with band energies (12 atoms, 4×4×4 k-mesh, bands at 2 k-points): 21 s on 16 vCPUs (AMD EPYC).", "Our DFT code, r²SCAN single point with band energies (12 atoms, 147 k-points, bands at 4 k-points): 6 s on 4 vCPUs (AMD EPYC).", "Our DFT code, r²SCAN DFPT Γ-point phonons, permittivity and Born charges with their ground state (12 atoms, 75 k-points, further k-points of its own for the field's response): 12 s on 16 vCPUs (AMD EPYC).", "pydefect, finite-size charge corrections, 22 runs: 2 to 3 s each on 4 vCPUs (AMD EPYC), summing to 59 s.", "Its runs, timed or not, include those on the perfect crystal, and the semilocal search for the defect's structures."]}}